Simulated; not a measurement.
{"material": "amorphous SiO₂/largely crystalline HfO₂ with an oxide layer of 75% Sr and 25% Nd", "family": "dipole layers between amorphous silica and largely crystalline hafnia", "design": {"dopant": "Nd", "codopant": "Sr", "share": 75}, "added_cations_1e14_per_cm2": {"Nd": 1.81, "Sr": 5.44}, "method": "Learned potentials made this structure. NEP89 quenched the two films, and PET-MAD relaxed them, and then, with every mass set to 25 u, melted the middle of the stack at 5000 K, held it at 3200 K for 4.5 ps, cooled it to 1400 K in 9 ps and then to 100 K, and relaxed it. r²SCAN in our DFT code at 500 eV (PAW, Γ point, dipole correction) then relaxed it for up to 12 steps, towards 0.12 eV/Å. Atoms tagged 0 stayed where the potentials put them, and those tagged 2 moved as one body. The undoped stacks' and crystalline oxides' values were calculated beforehand in our DFT code, with the same PAW files. A threshold shift is the vacuum step of a blank, which is the same stack with a layer of HfO₂, less this stack's. The learned potential is poor for open 4f shells, so it melted La in place of Nd, and only the DFT relaxation tells the two apart. There Nd is trivalent, with its 4f electrons held in the core, so their levels are left out of the gap.", "check_against_measurements": "This method missed its check: for six elements, differences between mean shifts were 0.32 V off, where 0.25 was allowed and predicting no change gives 0.44. That supports a large change's direction, and not its size. The other quantities are unchecked. No measured shift was compared for Nd. Measured with Sr alone, in other stacks: the most negative of five caps of unknown dose (Kirsch et al., Applied Physics Letters, 2008), whose shifts were 0.25 to 0.6 V in size (Sivasubramani et al., VLSI Symposium 2007).", "limits": "There is no silicon channel, gate metal or fixed charge, and the layer was put at the interface by hand. The potentials have no explicit long-range electrostatics. PET-MAD's energies favour large dipoles more than r²SCAN's do, so it probably exaggerates differences between layers. The slab's free faces can set its gap. The melt's height is fixed by an assumed volume for each oxide, which the added thickness mostly repeats.", "note": "This is one small glass. Its step scatters from glass to glass by 0.6 to 1.2 V, depending on the layer, so only the mean of many is a prediction. A state's shares are as our DFT code divides it among the atoms, and another division would give other shares.", "caution": "Some of these results are doubtful; see the notes after them.", "zero_of_the_shifts": "The blank only adds HfO₂ to HfO₂, which should shift nothing, yet its vacuum step lies 0.26 ± 0.05 V from that of the stack with no layer, for an unknown cause. So the zero of these shifts is unsure by about that much, and those from the blank were mostly more negative than the measured ones.", "threshold_shift_of_all_cells_V": {"mean": -0.955, "standard_error": 0.083, "cells": 128, "mean_from_the_stack_with_no_layer": -0.69}, "r2SCAN": {"vacuum_step_hafnia_less_silica_eV": -0.691, "slab_gap_eV": 4.031, "highest_filled_state_shares": {"O": 0.94, "Si": 0.0, "Hf": 0.05, "Sr": 0.01, "Nd": 0.0}, "lowest_empty_state_shares": {"O": 0.58, "Si": 0.08, "Hf": 0.08, "Sr": 0.17, "Nd": 0.09}, "threshold_shift_V": -0.858, "largest_force_left_eV_per_angstrom": 0.569, "dopants": {"Nd": {"effective_coordination_number": 4.16, "oxygen_bond_angstrom": 2.321, "share_of_its_oxygens_on_Si": 0.67, "share_of_its_oxygens_on_Hf": 0.22}, "Sr": {"effective_coordination_number": 5.66, "oxygen_bond_angstrom": 2.562, "share_of_its_oxygens_on_Si": 0.56, "share_of_its_oxygens_on_Hf": 0.48}}, "Si_O_Si_bridges": 43, "oxygens_on_one_Si": 11, "O_O_bonds": 0}, "structure_from_the_learned_potentials": {"cell_angstrom": [10.5, 10.5, 29.0], "elements": "O O Si O O O O O O O Si O O O Si Si O O Si Si O O Si Si O O Si O Si Si O Si Si Si Si Si O Si Si O Si O Si O O O O O Si O O O O O O Si O O O O O O O Si O O Si O O O O O Hf O O Hf O O O O O Hf Hf Hf O Hf O O O O Hf O O O Hf O O Hf Hf O O O O O O O Hf O O O Hf Hf Hf O O O O O O O O Hf O O O Hf Hf Hf O Hf O Hf O O Hf O O O O Hf Hf Hf O O O Sr Nd Sr Nd Sr Sr O O O O Sr O O O O Sr", "tags": "01011101001011010000100101111100011100000000010100001111011111011111100021121221221111222221221111221121121221112112212122112112122221121122122111111111111111111", "positions_angstrom": [[8.918, 8.432, 8.301], [3.024, 0.532, 11.829], [9.775, 1.052, 7.067], [7.366, 9.291, 9.994], [9.914, 8.441, 10.815], [5.597, 0.342, 10.962], [4.837, 8.443, 7.899], [9.334, 4.326, 14.14], [6.283, 1.078, 8.515], [0.777, 1.049, 6.48], [7.044, 7.042, 13.473], [5.702, 6.305, 5.471], [0.422, 0.63, 11.106], [4.741, 6.739, 9.916], [7.134, 6.383, 6.343], [1.916, 1.365, 10.956], [3.78, 4.45, 5.216], [2.109, 9.531, 5.355], [1.842, 8.138, 6.197], [5.511, 2.351, 7.869], [6.477, 8.121, 14.468], [2.535, 3.349, 7.17], [4.111, 5.93, 5.866], [8.925, 5.163, 10.097], [6.579, 3.515, 7.647], [1.88, 2.808, 11.709], [9.765, 1.468, 10.214], [3.949, 6.018, 12.359], [10.049, 7.497, 16.461], [8.627, 8.209, 9.873], [4.159, 5.885, 7.49], [8.142, 3.76, 7.369], [2.794, 3.078, 8.739], [2.491, 5.629, 13.096], [1.04, 4.072, 10.809], [8.501, 5.166, 13.105], [8.94, 2.442, 6.768], [2.239, 0.499, 6.053], [9.228, 8.556, 6.711], [8.087, 7.658, 5.941], [5.133, 6.892, 8.334], [8.111, 5.044, 6.344], [3.501, 2.99, 5.905], [4.367, 2.756, 8.938], [4.866, 2.257, 6.395], [10.266, 2.984, 10.491], [2.849, 6.98, 5.548], [8.425, 4.633, 11.577], [3.508, 9.333, 8.228], [3.264, 0.193, 7.334], [6.653, 6.576, 7.885], [2.259, 8.384, 7.766], [8.22, 6.62, 9.956], [8.904, 6.304, 16.537], [1.438, 5.226, 11.944], [4.466, 10.195, 11.937], [0.204, 7.961, 6.253], [2.18, 4.294, 9.592], [8.169, 1.208, 10.528], [6.346, 7.127, 11.995], [4.212, 8.553, 11.948], [2.629, 4.585, 14.302], [8.663, 4.085, 8.88], [6.865, 0.354, 9.94], [3.218, 9.439, 9.77], [6.961, 5.383, 13.801], [4.824, 7.102, 11.507], [2.125, 1.713, 9.379], [8.595, 8.076, 20.076], [9.102, 10.183, 6.458], [2.8, 1.732, 5.122], [9.939, 0.973, 8.687], [10.295, 8.091, 23.451], [5.035, 10.221, 20.022], [10.351, 5.544, 18.549], [6.794, 2.843, 23.453], [1.678, 5.272, 20.255], [1.548, 4.136, 23.825], [3.295, 1.368, 22.064], [6.9, 0.07, 18.052], [10.293, 9.342, 21.867], [3.295, 2.841, 23.451], [5.04, 1.292, 18.221], [10.229, 9.388, 19.668], [4.848, 1.33, 16.172], [8.464, 6.589, 18.686], [8.545, 1.697, 23.877], [3.295, 6.618, 22.065], [6.796, 6.618, 22.065], [8.543, 9.386, 23.825], [8.545, 5.505, 22.352], [8.526, 2.774, 19.733], [10.296, 6.62, 22.061], [1.544, 1.695, 23.875], [1.519, 1.57, 18.056], [3.444, 2.594, 18.158], [3.102, 0.086, 18.123], [10.27, 3.912, 19.727], [3.295, 8.092, 23.452], [5.044, 1.695, 23.877], [1.481, 0.053, 20.23], [10.316, 0.315, 18.162], [10.294, 1.369, 22.065], [5.027, 5.25, 20.103], [5.023, 6.024, 16.329], [5.045, 6.945, 23.877], [5.098, 6.365, 18.225], [6.794, 9.341, 21.869], [10.294, 4.093, 21.871], [8.549, 0.102, 20.172], [6.964, 9.364, 19.722], [8.574, 1.52, 18.008], [6.796, 8.09, 23.452], [1.372, 8.103, 19.715], [6.568, 7.755, 18.555], [5.041, 4.136, 23.826], [8.541, 4.138, 23.827], [3.198, 5.156, 18.158], [6.795, 1.368, 22.065], [6.58, 2.68, 17.988], [8.547, 6.945, 23.877], [5.045, 0.255, 22.352], [6.928, 5.226, 18.243], [1.509, 2.773, 19.757], [3.294, 4.092, 21.867], [3.337, 3.82, 19.782], [6.75, 3.8, 19.739], [1.544, 0.256, 22.35], [3.602, 7.724, 18.58], [5.044, 5.506, 22.353], [5.044, 9.386, 23.825], [8.543, 0.257, 22.352], [6.794, 4.09, 21.869], [9.83, 8.519, 15.257], [3.088, 9.37, 19.696], [1.543, 9.386, 23.823], [5.069, 2.61, 20.023], [8.499, 5.258, 20.262], [3.295, 9.34, 21.868], [10.295, 2.842, 23.453], [1.7, 6.504, 18.575], [1.544, 5.506, 22.353], [1.544, 6.945, 23.877], [10.258, 2.905, 17.884], [8.69, 6.857, 13.136], [3.892, 8.013, 14.793], [0.337, 8.685, 13.304], [1.511, 7.378, 9.94], [2.975, 1.17, 14.428], [6.795, 0.024, 15.306], [0.445, 4.284, 15.833], [2.058, 9.76, 14.394], [4.88, 0.003, 13.484], [0.028, 5.367, 10.104], [8.285, 1.796, 16.127], [7.461, 4.28, 16.008], [1.074, 6.835, 16.589], [1.945, 7.084, 13.582], [1.774, 2.202, 16.174], [9.785, 8.172, 17.942], [3.915, 3.872, 16.168]]}, "structure_after_r2SCAN": {"cell_angstrom": [10.5, 10.5, 29.0], "elements": "O O Si O O O O O O O Si O O O Si Si O O Si Si O O Si Si O O Si O Si Si O Si Si Si Si Si O Si Si O Si O Si O O O O O Si O O O O O O Si O O O O O O O Si O O Si O O O O O Hf O O Hf O O O O O Hf Hf Hf O Hf O O O O Hf O O O Hf O O Hf Hf O O O O O O O Hf O O O Hf Hf Hf O O O O O O O O Hf O O O Hf Hf Hf O Hf O Hf O O Hf O O O O Hf Hf Hf O O O Sr Nd Sr Nd Sr Sr O O O O Sr O O O O Sr", "tags": "01011101001011010000100101111100011100000000010100001111011111011111100021121221221111222221221111221121121221112112212122112112122221121122122111111111111111111", "positions_angstrom": [[8.918, 8.432, 8.301], [3.06, 0.623, 11.779], [9.775, 1.052, 7.067], [7.276, 9.319, 9.947], [9.803, 8.626, 10.797], [5.652, 0.514, 11.015], [4.837, 8.443, 7.899], [9.338, 4.558, 14.066], [6.283, 1.078, 8.515], [0.777, 1.049, 6.48], [7.046, 7.255, 13.38], [5.702, 6.305, 5.471], [0.43, 0.651, 11.131], [4.739, 6.783, 9.9], [7.134, 6.383, 6.343], [1.922, 1.412, 10.954], [3.78, 4.45, 5.216], [2.109, 9.531, 5.355], [1.842, 8.138, 6.197], [5.511, 2.351, 7.869], [6.453, 8.395, 14.268], [2.535, 3.349, 7.17], [4.111, 5.93, 5.866], [8.922, 5.2, 10.072], [6.579, 3.515, 7.647], [1.865, 2.829, 11.744], [9.774, 1.488, 10.205], [3.878, 6.283, 12.307], [9.744, 8.176, 16.158], [8.558, 8.262, 9.854], [4.159, 5.885, 7.49], [8.142, 3.76, 7.369], [2.794, 3.078, 8.739], [2.325, 6.127, 12.894], [1.033, 4.106, 10.799], [8.481, 5.359, 13.028], [8.94, 2.442, 6.768], [2.239, 0.499, 6.053], [9.228, 8.556, 6.711], [8.087, 7.658, 5.941], [5.133, 6.892, 8.334], [8.111, 5.044, 6.344], [3.501, 2.99, 5.905], [4.367, 2.756, 8.938], [4.866, 2.257, 6.395], [10.272, 2.996, 10.493], [2.849, 6.98, 5.548], [8.389, 4.706, 11.545], [3.508, 9.333, 8.228], [3.264, 0.193, 7.334], [6.653, 6.576, 7.885], [2.259, 8.384, 7.766], [8.236, 6.663, 9.93], [8.659, 6.935, 16.251], [1.426, 5.202, 11.956], [4.518, 10.374, 11.979], [0.204, 7.961, 6.253], [2.187, 4.286, 9.601], [8.194, 1.205, 10.537], [6.375, 7.203, 11.883], [4.359, 8.749, 11.914], [2.42, 5.603, 14.402], [8.663, 4.085, 8.88], [6.861, 0.4, 9.942], [3.192, 9.458, 9.76], [6.946, 5.596, 13.747], [4.849, 7.27, 11.445], [2.1, 1.728, 9.375], [8.328, 8.707, 19.789], [9.102, 10.183, 6.458], [2.8, 1.732, 5.122], [9.939, 0.973, 8.687], [10.017, 8.764, 23.148], [4.754, 10.875, 19.73], [10.104, 6.202, 18.243], [6.517, 3.517, 23.15], [1.424, 5.95, 19.951], [1.27, 4.81, 23.522], [3.017, 2.041, 21.761], [6.618, 0.641, 17.802], [10.015, 10.016, 21.564], [3.017, 3.515, 23.148], [4.787, 1.896, 17.961], [9.963, 10.01, 19.381], [4.626, 1.867, 15.927], [8.174, 7.232, 18.361], [8.267, 2.371, 23.575], [3.017, 7.292, 21.763], [6.518, 7.291, 21.762], [8.265, 10.06, 23.522], [8.267, 6.179, 22.05], [8.26, 3.424, 19.495], [10.018, 7.294, 21.759], [1.266, 2.369, 23.573], [1.287, 2.191, 17.754], [3.216, 3.235, 17.853], [2.824, 0.72, 17.831], [9.987, 4.574, 19.42], [3.017, 8.765, 23.15], [4.767, 2.369, 23.574], [1.217, 0.709, 19.944], [10.105, 0.943, 17.906], [10.016, 2.043, 21.762], [4.753, 5.902, 19.812], [4.72, 6.746, 16.067], [4.768, 7.619, 23.574], [4.829, 7.006, 17.95], [6.516, 10.015, 21.566], [10.016, 4.766, 21.568], [8.269, 0.75, 19.844], [6.688, 9.967, 19.453], [8.333, 2.053, 17.841], [6.518, 8.764, 23.149], [1.09, 8.76, 19.398], [6.297, 8.38, 18.271], [4.763, 4.81, 23.523], [8.264, 4.811, 23.524], [2.925, 5.786, 17.83], [6.517, 2.042, 21.762], [6.344, 3.262, 17.733], [8.269, 7.619, 23.575], [4.767, 0.929, 22.049], [6.648, 5.831, 17.922], [1.234, 3.449, 19.41], [3.017, 4.765, 21.564], [3.068, 4.474, 19.476], [6.483, 4.441, 19.456], [1.266, 0.93, 22.047], [3.344, 8.357, 18.358], [4.767, 6.18, 22.05], [4.766, 10.059, 23.523], [8.266, 0.93, 22.049], [6.517, 4.764, 21.566], [9.453, 9.185, 14.95], [2.81, 10.019, 19.418], [1.265, 10.06, 23.52], [4.797, 3.269, 19.749], [8.223, 5.921, 19.947], [3.017, 10.014, 21.565], [10.017, 3.515, 23.15], [1.459, 7.166, 18.271], [1.266, 6.18, 22.05], [1.266, 7.619, 23.574], [9.913, 3.558, 17.573], [8.683, 7.04, 13.023], [3.71, 8.349, 14.502], [0.135, 9.228, 13.06], [1.458, 7.566, 10.102], [2.845, 1.486, 14.34], [6.727, 0.278, 15.221], [0.41, 4.977, 15.712], [1.877, 10.092, 14.271], [4.793, 0.207, 13.536], [0.029, 5.393, 10.089], [8.058, 2.149, 15.945], [7.556, 4.579, 15.906], [0.794, 7.582, 16.296], [1.721, 7.636, 12.716], [1.574, 2.742, 15.863], [9.433, 8.867, 17.625], [3.895, 4.482, 15.877]]}, "notes_on_the_results": {"known_limit": "Where our DFT code holds a lanthanide's 4f shell in the core, it uses pslibrary's PAW files with an added f projector. That projector was set by agreement with VASP, so a repeat in VASP isn't wholly independent. "}, "run_times": ["melt and quench of 2 cells with the learned potential PET-MAD, 64 runs (161 atoms): 1,930 to 5,712 s each on 4 vCPUs (AMD EPYC, Intel Xeon).", "r²SCAN relaxation in our DFT code, 128 runs (161 atoms): 146 to 1,354 s each on 16 vCPUs (AMD EPYC, Intel Xeon).", "HSE06 single point in our DFT code, 4 runs (161 atoms): 535 to 1,103 s each on 16 vCPUs (AMD EPYC, Intel Xeon)."]}